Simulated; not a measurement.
{"formula": "CaPdF6", "space_group": "P-31c", "property": "electric field gradients and quadrupole couplings", "method": {"name": "r²SCAN", "program": "dft", "known_error": "In our tests on 74 crystals, 83 quadrupole couplings of various elements lay typically 10% from the measured ones, and within 25% four times in five, though small ones can be far off."}, "notes": ["The gradients are for atoms at rest. Vzz is the tensor's principal value of largest size. A coupling is the size of eQVzz/h, for the isotope's tabulated quadrupole moment Q (Stone, IAEA, INDC(NDS)-0833, 2021).", "The remaining notes are on the crystal's structure and ground state.", "In our tests on compounds of Rh, Ir, Pd, Pt or Au with oxygen or a halogen, the gap in r²SCAN was typically 30 to 50% narrower than HSE06's, which may itself be too wide."], "values": {"sites": {"Ca": {"Vzz_1e21_V_per_m2": -0.97, "asymmetry": 0.0, "Vzz_axis": "along c", "isotope": "43Ca", "quadrupole_coupling_size_MHz": 0.959, "highest_NQR_line_MHz": 0.206}, "Pd": {"Vzz_1e21_V_per_m2": null}, "F": {"Vzz_1e21_V_per_m2": 21.8, "asymmetry": 0.08}}}, "structure": {"cell": {"a": 5.138, "c": 9.857}, "sites": [["Ca", "2c", "1/3", "2/3", 0.25], ["Pd", "2b", 0, 0, 0], ["F", "12i", 0.0085, 0.3055, 0.6139]], "relaxed_in": "r²SCAN", "starting_structure": "a calculated one from the Alexandria database"}, "ground_state": {"method": "r²SCAN", "program": "dft", "energy_above_hull_meV_per_atom": 0, "magnetic_order": "none"}, "notes_on_the_results": {"notes": ["In 10²¹ V/m², Vzz comes out as +0.62 (asymmetry 0.00) at Pd. That isn't given as a value, since it's what is left of large parts that cancel, on which our codes have disagreed."]}, "run_times": {"this_property": ["r²SCAN single point with electric field gradients (16 atoms, 256 k-points): 10 s on 4 vCPUs (AMD EPYC)."]}}